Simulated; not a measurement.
{"formula": "Cu2CdGeSe4", "space_group": "I-42m", "property": "point defect", "of": {"defect": "In on Cd's site"}, "method": {"name": "DD-RSH-CAM supercell at one k-point, with the atoms held where r²SCAN left them after a search in PBEsol, and corrected for its size", "program": "VASP 6.6.1, with our DFT code for the band gap and the permittivities, and pydefect 0.10.1 for the correction", "known_error": "Seventeen donors' levels were 0.19 eV from measured ones on average, but the six deeper than 0.1 eV were 0.4 off and the worst 1.7."}, "notes": ["Those differ slightly, which adds to the error of any difference between the runs, and can by itself fail a check.", "A shallow level's depth isn't the hybrid's own, since the model takes its mass and permittivity from the study in r²SCAN.", "The remaining notes are on the crystal's structure and ground state.", "r²SCAN puts Cu's and Ag's filled d levels too high, so such a compound's gap is typically 0.6 to 1.1 eV too narrow, and can close."], "caution": "Some of these results are doubtful; see the notes after them.", "structure": {"cell": {"a": 5.773, "c": 11.081}, "sites": [["Cu", "4d", 0, 0.5, 0.25], ["Cd", "2a", 0, 0, 0], ["Ge", "2b", 0, 0, 0.5], ["Se", "8i", 0.2307, 0.2307, 0.3648]], "relaxed_in": "r²SCAN", "starting_structure": "a calculated one from the Materials Project"}, "values": {"host_band_gap_eV": 1.21, "stable_charges": [1, 0], "transition_levels": [{"charges": "+1/0", "above_valence_band_eV": 1.21, "below_conduction_band_eV": 0.0, "kind": "shallow donor"}]}, "ground_state": {"method": "r²SCAN", "program": "our DFT code", "energy_above_hull_meV_per_atom": 3, "magnetic_order": "none"}, "notes_on_the_results": {"notes": ["Charges from +1 to −1 were calculated, in a supercell of 48 atoms whose images lie 10.7 Å apart. There, at one mean-value k-point, away from Γ, VASP relaxed ten defect structures with PBEsol, and then, with r²SCAN, the best at each charge that the defect held. A relaxation stops, often at its first step in the second functional, once it is predicted to gain under 4 meV more in the first or 8 meV in the second, and that gain is counted. One that runs out of steps may have up to 50 meV left. The size correction (after Kumagai and Oba) uses a static permittivity of 13.2 to 13.5 by axis, from our DFT code's perturbation theory with r²SCAN. That functional gives this crystal a direct gap of only 0.16 eV, so the permittivity is a rough one, from a coarse k-mesh that avoids the points of high symmetry.", "VASP then ran DD-RSH-CAM on two of the defect's structures and on the perfect cell, with the atoms held. Those are the states that were stable in r²SCAN or might become so, and the hybrid hasn't tested any other charge. The valence-band top is the perfect cell's highest level, moved by r²SCAN's step from its k-point to the true top, and the gap of 1.2 eV is DD-RSH-CAM's by our DFT code. DD-RSH-CAM's share of exact exchange falls from 100% at short range to 8% at long range, which is the inverse of the crystal's electronic permittivity, and is half way between at 0.4 Å. In our tests DD-RSH-CAM gives Cu₂O its measured gap, but makes those of CuCl, CuBr and CuI 0.5 to 0.8 eV too wide.", "As the Fermi level rises through the gap, the defect's charge goes from +1 to 0. (+1/0) is shallow: no deeper state of its electron was found, and a hydrogen-like model with a calculated band mass of 0.082 free-electron masses binds it by under 0.01 eV. No negative state was found to be stable in the gap.", "Counting from the valence-band top, the study from r²SCAN's energies, in HSE06's gap of 0.8 eV, has (+1/0) shallow, under 0.01 eV from the conduction-band bottom by a hydrogen-like model.", "At a charge of +1, it has 4 Se at 2.62 Å, where Cd had 4 Se at 2.66 Å.", "At a charge of −1 the extra electrons spread widely from each of the search's usual starting structures that settled in PBEsol, whose conduction band lies too low. So three distorted starting structures were relaxed again at a k-point where that band lies 0.20 eV higher. The lowest structure that kept those electrons localised was relaxed in r²SCAN at the usual k-point, and kept them there too.", "With so narrow a gap in r²SCAN the bands are far from parabolic, so the band mass is rough, and so is a shallow level's depth. Only the nearest neighbours are listed, so longer bonds may be left out.", "The remaining notes are on the crystal's structure and ground state.", "An estimate puts this formula's other structure higher. It rests on a stored DFT result in our DFT code's r²SCAN+rVV10, shifted by a fit to the scale of our DFT code's r²SCAN. Only the shift depends on a structure that a learned potential relaxed."]}, "run_times": {"this_property": ["Our DFT code, r²SCAN DFPT permittivity and Born charges with their ground state (8 atoms, 200 k-points, 10×10×10 k-mesh for the density and further k-points of its own for the field's response): 74 s on 16 vCPUs (AMD EPYC).", "Our DFT code, RPA@r²SCAN dielectric matrix at one q-point with its ground state (8 atoms, 4 k-points, 770 empty bands, 150 eV screening cutoff): 24 s on 16 vCPUs (AMD EPYC).", "Our DFT code, DD-RSH-CAM single point (8 atoms, 75 k-points): 71 s on 16 vCPUs (AMD EPYC).", "Our DFT code, DD-RSH-CAM's screened stand-in single point with band energies (8 atoms, 75 k-points, bands at 1 k-point): 77 s on 16 vCPUs (AMD EPYC).", "Our DFT code, r²SCAN single point (8 atoms, 75 k-points): 8 s on 4 vCPUs (AMD EPYC).", "Our DFT code, HSE06 single point with band energies, 2 runs (8 atoms, 75 k-points): 41 s (bands at 1 k-point) and 57 s (bands at 3 k-points) on 16 vCPUs (AMD EPYC).", "Our DFT code, HSE06 single point (8 atoms, 75 k-points): 34 s on 16 vCPUs (AMD EPYC).", "Our DFT code, r²SCAN single point with band energies (8 atoms, 5×5×5 k-mesh, bands at 4 k-points): 15 s on 4 vCPUs (AMD EPYC).", "Our DFT code, r²SCAN DFPT permittivity and Born charges with their ground state (8 atoms, 75 k-points): 18 min on 4 vCPUs (AMD EPYC).", "Our DFT code, r²SCAN DFPT Γ-point phonons with their ground state (8 atoms, 75 k-points): 13 min on 16 vCPUs (AMD EPYC).", "pydefect, finite-size charge corrections, 11 runs: 2 to 3 s each on 4 vCPUs, summing to 26 s.", "Its runs, timed or not, include those on the perfect crystal, and the semilocal search for the defect's structures."]}}